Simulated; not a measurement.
{"formula": "Co(SO4)F", "space_group": "P-1", "property": "orbital make-up of the electronic states", "method": {"name": "r²SCAN+U (U = 2.3 eV on Co), with Löwdin's projections of the states", "program": "our DFT code", "known_error": "In our tests on eleven compounds of Cr to Ni, VASP's U, which acts on other orbitals than our DFT code's, gave the d states 1 to 9 points more of the valence edge, in one made the lowest empty state another band's, and moved the d states' centre up by up to 0.4 eV and the anion's p down by up to 0.6 in the five where those were compared, while another choice of orbitals often changes a share by 10 to 60% of itself."}, "notes": ["Our DFT code projects the states on free atoms' orbitals, made orthogonal by Löwdin's method, and our own script averages over energy, so counts and shares are approximate.", "A shell's centre is the mean energy of the middle 80% of its filled states, over all its element's atoms, and its marks are the means around their 10% and 90% points. Its count includes its share of the bonds, so a formally empty shell has one too.", "What a shell has below the lowest energy that is counted, as in the 2s bands of N, O and F, is left out, so its count can be short.", "Energies are from the valence-band top, and states are counted down to −12 eV. A shell may have gaps between its marks, so its centre is a mean and needn't be a level. Weight in a distant band can pull a mark far out, and the centre too.", "The U lowers the filled states of the shell that it acts on and raises the empty ones, so these figures depend on its size.", "The shares of the highest filled and the lowest empty state are means over any states that are degenerate with them. Those within 0.3 eV can differ, since a flatter band nearby can outweigh that state.", "The rest of the states lies in shells that aren't named, such as most elements' outer s, or in no orbital, as between the atoms. Most metals' empty p shells aren't projected on, so their neighbours' counts and shares take in part of that weight.", "The remaining notes are on the crystal's structure and ground state.", "In our tests on oxides, the gap in r²SCAN with a U missed measured ones by 0.5 eV on average, and was about as often too wide as too narrow.", "r²SCAN+U can choose the wrong magnetic order, or give one to a crystal that really has none."], "caution": "The crystal's structure or ground state is in some doubt; see the notes after the results.", "structure": {"cell": {"a": 5.144, "b": 5.161, "c": 7.474, "alpha": 66.29, "beta": 67.67, "gamma": 81.61}, "sites": [["Co", "1a", 0, 0, 0], ["Co", "1g", 0, 0.5, 0.5], ["S", "2i", 0.3328, 0.0806, 0.2503], ["O", "2i", 0.2647, 0.2184, 0.4002], ["O", "2i", 0.1299, 0.1756, 0.1382], ["O", "2i", 0.3814, 0.8361, 0.9018], ["O", "2i", 0.3176, 0.7691, 0.3615], ["F", "2i", 0.0823, 0.3375, 0.749]], "relaxed_in": "r²SCAN+U (U = 2.3 eV on Co)", "starting_structure": "a calculated one from the Open Quantum Materials Database"}, "values": {"filled_shells": {"Co 3d": {"electrons_per_atom": 6.7, "centre_eV": -4.89, "lower_mark_eV": -7.4, "upper_mark_eV": -1.3}, "S 3p": {"electrons_per_atom": 1.2, "centre_eV": -6.27, "lower_mark_eV": -7.7, "upper_mark_eV": -3.1}, "O 2p": {"electrons_per_atom": 4.9, "centre_eV": -3.06, "lower_mark_eV": -7.5, "upper_mark_eV": -0.5}, "F 2p": {"electrons_per_atom": 5.7, "centre_eV": -3.21, "lower_mark_eV": -5.9, "upper_mark_eV": -1.6}}, "shares_within_0.3_eV_of_the_valence_band_top_percent": {"O 2p": 93, "Co 3d": 5, "F 2p": 2, "the rest": 1}, "shares_within_0.3_eV_of_the_conduction_band_bottom_percent": {"Co 3d": 78, "O 2p": 16, "F 2p": 4, "S 3p": 1, "the rest": 1}, "shares_of_the_highest_filled_state_percent": {"O 2p": 92, "Co 3d": 7, "the rest": 1}, "shares_of_the_lowest_empty_state_percent": {"Co 3d": 83, "O 2p": 12, "F 2p": 3, "S 3p": 1, "the rest": 1}}, "ground_state": {"method": "r²SCAN+U", "program": "our DFT code", "energy_above_hull_meV_per_atom": 32, "magnetic_order": "antiferromagnetic", "kind_of_order_is_decided_in_this_method": false}, "notes_on_the_results": {"notes": ["The remaining notes are on the crystal's structure and ground state.", "The crystal's relaxation moved far from the starting structure.", "The crystal's structure is within 0.1 Å of space group C2/c.", "The electrons with a U may settle in several states, and this is the lowest that a search found in this cell."]}, "run_times": {"this_property": ["Our DFT code, r²SCAN+U single point with density of states (28 atoms, 4×4×4 k-mesh, 567-point k-mesh for the density of states, spin-polarised): 4.2 min on 16 vCPUs (AMD EPYC)."]}}